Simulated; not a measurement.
{"what": "The least recoil energy that knocks Cl off a surface, as in sputtering and in the ion step of plasma atomic layer etching", "surface": "bare Al(110), then modified (added Cl: 4 in the cell, or 4.4 per nm²)", "kick": "It's given to the Cl atom, along the outward normal.", "series": "Other records change the material, its ending, the modifier, its coverage, the kicked atoms or the angle.", "method": "Born–Oppenheimer molecular dynamics in plane-wave PAW DFT, with r²SCAN in VASP, a cutoff of 400 eV and no dipole correction. It has a shifted 2×2 mesh, Gaussian smearing of 0.2 eV, whose free energy it follows, and the PAW files Al and Cl.", "search": "The kicked atoms are given one common velocity, and the rest start still, at 0 K. Velocity Verlet moves them on VASP's forces, with no thermostat and a time step that keeps each move under about 0.1 Å. As bonds stretch, the electrons are solved again from spin-polarised starts, and a lower state is taken. A trial near the threshold then goes back to about where that state became the lower. The energy that it still gains is added to the outward motion of the kicked atoms and their ligands. A trial ends once the leading atom has turned back, or has come clear, with whatever it carries, by 2.5 Å more than the covalent radii's sum and at least 4 Å, or by 0.8 Å less once it's over the whole slab and pulled by under 0.2 eV/Å. One that does neither in 1.6 ps or 700 steps, or that nears the slab's next image, counts as not leaving. One that is clear counts as leaving if it has energy to spare. That is its kinetic energy along the normal, less the binding that remains and the numerical drift of the total energy, of which a hot molecule, or one with atoms that weren't kicked, is charged only its rise's share. The binding comes from the slab and the fragment calculated apart, each neutral and as it stands. Kicks are tried until one that takes it off and one that doesn't lie within 6%. That assumes that a stronger kick never does less, which can fail where the atom runs into others or can take them with it. Where that seemed likely, a weaker kick was tried too.", "limits": "This is one site and one direction, and counts only the first flight. What leaves is taken to be neutral, and the electrons stay in their lowest state that was found. Their total spin is free to change, which a real flight may be too quick for, and would then cost more. There are no vibrations, which would spread the threshold, and no spin–orbit coupling, which would lower it for a heavy open-shell atom. It isn't the ion energy at which sputtering begins, since an ion passes on only part of its energy, and that has to be turned outwards.", "check_against_measurements": "Three thresholds in r²SCAN were checked against electron-beam damage. A threshold's largest part is the energy to free an atom, which was checked by 24 elements' cohesive energies, without zero-point or spin–orbit terms. In r²SCAN those are a mean of 0.36 eV (6%) off, and the differences between elements 0.51 eV (25%), of which 94% have the right sign. The three thresholds meet the marks that were set beforehand, but those differences miss theirs, of 20%, so a comparison between elemental solids is rough. Its bonds to other elements weren't checked.", "slab": "Al₆₄Cl₄, over 90 Å². The slab was cut from the bulk crystal, with 8 atomic layers. The lowest 3 are held at the bulk's places. The modified layer is the lowest, in r²SCAN+rVV10 in our DFT code, of those that learned potentials proposed after 6,482 trial structures. A plasma leaves a layer that is less ordered, and often thicker. Its lattice is r²SCAN+rVV10's, from our DFT code. Its free atoms were relaxed in r²SCAN in VASP, to a largest force of 0.03 eV/Å.", "threshold_in_r²SCAN": {"eV": 4.96, "between_eV": [4.714, 4.973], "found": "where the spare energy vanishes, by interpolation", "the_Cl_leaves_just_above_it_as": "Cl", "ratio_to_the_frozen_removal_energy": 1.31}, "the_kicked_atoms": {"about": "In r²SCAN, before the kick. Bonds are judged by distance, up to 1.25 times the covalent radii's sum, but none is counted between a compound's cations, and only one for an H on a non-metal. Bader's charges scatter by about 0.1 e between like atoms.", "kicked_mass_Da": 35.5, "depth_of_the_Cl_under_the_highest_atom_Å": 0.0, "bonds_to_the_rest_Å": {"Cl–Al": [2.14]}, "Bader_charges_e": {"the_kicked_Cl": -0.82, "mean_of_the_atoms_that_hold_it": {"Al": 0.79}}}, "frozen_removal_energy": {"about": "The energy to take the kicked atoms far away with every atom frozen, theirs and the slab's, as single points on the r²SCAN structure. The slab and the free atoms are each neutral, and each the lowest that a few starting spins led to. The other methods start from r²SCAN's electronic states, and only rVV10 has long-range dispersion. Nothing relaxes, so it's more than a desorption energy.", "eV": {"r²SCAN": 3.77, "r²SCAN+rVV10": 3.86, "PBEsol": 3.91, "RPBE": 3.48}, "the_methods": "agree that it costs energy", "spread_eV": 0.43, "spread_%_of_r²SCAN's": 11.4, "moments_in_r²SCAN_μB": {"free Cl": 1, "the slab that is left": 0.01}}, "trials_in_r²SCAN": [{"kick_eV": 4.714, "outcome": "Cl comes clear, but would fall back", "after_fs": 156, "steps_calculated": 50, "highest_rise_Å": 3.72, "kinetic_energy_along_the_normal_eV": 0.19, "binding_that_remains_eV": 0.7, "spare_eV": -0.5, "gained_by_changes_of_spin_state_eV": 0.01, "drift_of_the_total_energy_%_of_the_kick": -0.1}, {"kick_eV": 4.973, "outcome": "Cl leaves", "after_fs": 120, "steps_calculated": 42, "highest_rise_Å": 3.63, "kinetic_energy_along_the_normal_eV": 0.68, "binding_that_remains_eV": 0.66, "spare_eV": 0.04, "gained_by_changes_of_spin_state_eV": 0.01, "drift_of_the_total_energy_%_of_the_kick": -0.2}, {"kick_eV": 5.577, "outcome": "Cl leaves", "after_fs": 88, "steps_calculated": 38, "highest_rise_Å": 3.37, "kinetic_energy_along_the_normal_eV": 1.58, "binding_that_remains_eV": 0.66, "spare_eV": 0.95, "gained_by_changes_of_spin_state_eV": 0.01, "drift_of_the_total_energy_%_of_the_kick": -0.6}], "the_slowest_flight_that_left": {"about": "In r²SCAN, after the kick of 4.973 eV. The rise, the kinetic energy and the pull are along the normal, for the centre of mass of the kicked atoms with any ligands that hung on them, less any that have broken away. Their moment is that within the PAW spheres, which hold only part of it.", "columns": ["fs", "rise_Å", "kinetic_energy_eV", "the_cell's_potential_energy_eV", "pull_back_eV_per_Å", "moment_μB"], "rows": [[10.17, 0.51, 4.17, 0.78, 2.2, 0.0], [22.26, 1.04, 3.06, 1.74, 1.9, 0.0], [36.47, 1.58, 2.17, 2.49, 1.43, 0.0], [50.37, 2.02, 1.61, 3.03, 1.1, 0.0], [70.02, 2.55, 1.13, 3.59, 0.76, 0.0], [92.87, 3.08, 0.85, 4.01, 0.42, 0.3], [116.24, 3.56, 0.7, 4.2, 0.28, 0.36]], "hardest_pull_eV_per_Å": 2.2, "at_a_rise_of_Å": 0.51, "as_Cl_comes_clear": {"angle_from_the_normal_deg": 0, "kinetic_energy_of_its_sideways_motion_eV": 0.0, "kinetic_energy_of_the_slab_eV": 0.07, "largest_move_of_an_atom_of_the_slab_Å": 1.01}}, "least_energy_of_a_particle_that_could_give_the_kick": {"about": "By the kinematics of one elastic head-on collision, from the r²SCAN threshold. They hold only for one direct hit from behind the atom, as by an electron that has crossed a thin foil, and aren't thresholds for a plasma's ions.", "an_ion_eV": {"He": 13.6, "Ne": 5.36, "Ar": 4.97, "Kr": 5.93, "Xe": 7.4}, "an_electron_keV": 74.6}, "tests_of_the_method": {"The frozen removal energy in r²SCAN on a shifted 3×4 mesh": {"eV": 3.69, "difference_eV": -0.08, "difference_%": -2.0}}, "structure": {"about": "In Å, with atoms counted from 0.", "cell": [[11.281, 0.0, 0.0], [0.0, 7.977, 0.0], [0.0, 0.0, 26.1]], "symbols": ["Al", "Al", "Al", "Al", "Al", "Al", "Al", "Al", "Al", "Al", "Al", "Al", "Al", "Al", "Al", "Al", "Al", "Al", "Al", "Al", "Al", "Al", "Al", "Al", "Al", "Al", "Al", "Al", "Al", "Al", "Al", "Al", "Al", "Al", "Al", "Al", "Al", "Al", "Al", "Al", "Al", "Al", "Al", "Al", "Al", "Al", "Al", "Al", "Al", "Al", "Al", "Al", "Al", "Al", "Al", "Al", "Al", "Al", "Al", "Al", "Al", "Al", "Al", "Al", "Cl", "Cl", "Cl", "Cl"], "positions": [[1.41, 1.994, 2.0], [1.41, 5.983, 2.0], [4.23, 1.994, 2.0], [4.23, 5.983, 2.0], [7.051, 1.994, 2.0], [7.051, 5.983, 2.0], [9.871, 1.994, 2.0], [9.871, 5.983, 2.0], [2.82, 3.988, 3.41], [2.82, 0.0, 3.41], [5.64, 3.988, 3.41], [5.64, 0.0, 3.41], [8.461, 3.988, 3.41], [8.461, 0.0, 3.41], [0.0, 3.988, 3.41], [0.0, 0.0, 3.41], [4.23, 5.983, 4.82], [4.23, 1.994, 4.82], [7.051, 5.983, 4.82], [7.051, 1.994, 4.82], [9.871, 5.983, 4.82], [9.871, 1.994, 4.82], [1.41, 5.983, 4.82], [1.41, 1.994, 4.82], [5.64, 0.0, 6.228], [5.64, 3.989, 6.235], [8.458, 0.0, 6.238], [8.445, 3.989, 6.242], [0.0, 0.0, 6.245], [0.0, 3.989, 6.278], [2.822, 0.0, 6.238], [2.835, 3.989, 6.242], [7.04, 2.006, 7.72], [7.04, 5.971, 7.72], [9.866, 1.981, 7.72], [9.866, 5.996, 7.719], [1.414, 1.982, 7.72], [1.414, 5.996, 7.719], [4.24, 2.007, 7.721], [4.24, 5.971, 7.721], [8.448, 3.989, 9.13], [8.458, 0.0, 9.091], [-0.001, 3.99, 9.119], [-0.001, 0.0, 9.17], [2.832, 3.989, 9.13], [2.822, 0.001, 9.091], [5.64, 3.989, 9.156], [5.64, 0.0, 9.127], [9.889, 5.959, 10.619], [9.889, 2.019, 10.618], [1.39, 5.959, 10.619], [1.39, 2.019, 10.619], [4.235, 6.003, 10.62], [4.235, 1.975, 10.62], [7.044, 6.004, 10.62], [7.044, 1.974, 10.619], [-0.001, 0.001, 12.028], [-0.001, 3.989, 12.056], [2.806, 0.001, 11.805], [2.897, 3.989, 11.914], [5.64, 0.002, 12.039], [5.639, 3.989, 11.909], [8.474, 0.001, 11.805], [8.381, 3.989, 11.914], [9.57, 3.99, 13.847], [5.638, 0.005, 14.181], [1.706, 3.99, 13.846], [-0.001, 0.004, 14.173]], "held_atoms": [0, 1, 2, 3, 4, 5, 6, 7, 8, 9, 10, 11, 12, 13, 14, 15, 16, 17, 18, 19, 20, 21, 22, 23], "kicked_atoms": [65], "direction_of_the_kick": [0, 0, 1], "moves_of_over_0.2_Å_by_the_end_of_the_trial_at_4.973_eV": {"Al 58": [0.1, 0.0, 0.19], "Al 60": [0.0, 0.0, 1.01], "Al 62": [-0.1, 0.0, 0.19], "Cl 65": [0.0, 0.0, 3.63]}}, "run_times": ["r²SCAN relaxation in VASP (68 atoms): 930 s on 32 vCPUs (AMD EPYC).", "single point in VASP (r²SCAN), 7 runs (67 to 68 atoms): 131 to 549 s each on 32 vCPUs (AMD EPYC, Intel Xeon).", "single points of a free atom or molecule in VASP, in several spin states (r²SCAN) (1 atoms): 31 s on 16 vCPUs (AMD EPYC).", "a leg of a r²SCAN trajectory in VASP, 4 runs (68 atoms): 2,027 to 5,054 s each on 32 vCPUs (AMD EPYC, Intel Xeon).", "single points in VASP (r²SCAN, r²SCAN+rVV10, PBEsol, RPBE), 2 runs (67 to 68 atoms): 178 to 200 s each on 32 vCPUs (AMD EPYC).", "single points of a free atom or molecule in VASP, in several spin states (r²SCAN, r²SCAN+rVV10, PBEsol, RPBE) (1 atoms): 41 s on 16 vCPUs (AMD EPYC).", "r²SCAN single point in VASP, with Bader's charges by critic2 (68 atoms): 165 s on 32 vCPUs (Intel Xeon)."]}